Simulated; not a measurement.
{"formula": "Sr3Mg2Cu2Sb4", "space_group": "P-3m1", "property": "Bader charges", "method": {"name": "r²SCAN+rVV10, with Bader's analysis of the density", "program": "our DFT code", "known_error": "In our tests on over 100 crystals, our DFT code's and VASP's mean charges of an element differed by 0.01 e in the median, and by about 0.3 e at most, in perchlorates, where our DFT code's match a calculation with all the electrons."}, "notes": ["Sites are numbered by element in the order of the structure's list, and are given only where an element's atoms differ by 0.05 e or more.", "A Bader charge is not an oxidation state: in a salt it's usually smaller, and in an alloy it also counts how the atoms share the space.", "Our own script averages the atoms' charges, and gives any maximum of the density on a bond between two like atoms of a non-metal or metalloid to those atoms.", "The values leave out spin–orbit coupling.", "The remaining notes are on the crystal's structure and ground state.", "With spin–orbit coupling a gap in r²SCAN+rVV10 is usually too narrow, so it needn't be nearer the real one than the gap without."], "caution": "The crystal's structure or ground state is in some doubt; see the notes after the results.", "structure": {"cell": {"a": 4.58, "c": 16.632}, "sites": [["Sr", "1a", 0, 0, 0], ["Sr", "2c", 0, 0, 0.2612], ["Mg", "2d", "1/3", "2/3", 0.4408], ["Cu", "2d", "1/3", "2/3", 0.8687], ["Sb", "2d", "1/3", "2/3", 0.1305], ["Sb", "2d", "1/3", "2/3", 0.6158]], "relaxed_in": "r²SCAN+rVV10", "starting_structure": "a calculated one from the Alexandria database"}, "values": {"mean_charges_e": {"Sr": 1.42, "Mg": 1.56, "Cu": -0.24, "Sb": -1.73}, "charges_of_unlike_sites_e": {"Sb1": -1.2, "Sb2": -2.26}, "mean_basin_volumes_Å3": {"Sr": 20.1, "Mg": 7.4, "Cu": 20.4, "Sb": 46.6}}, "ground_state": {"method": "r²SCAN+rVV10", "program": "our DFT code", "energy_above_hull_meV_per_atom": 11, "magnetic_order": "none"}, "notes_on_the_results": {"notes": ["The remaining notes are on the crystal's structure and ground state.", "In r²SCAN+rVV10, a gap as narrow as this crystal's is often half the real one, or less."]}, "run_times": {"this_property": ["Our DFT code, r²SCAN+rVV10 single point with Bader charges (11 atoms, 192 k-points): 31 s on 4 vCPUs (AMD EPYC)."]}}